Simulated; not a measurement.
{"film": "amorphous SiO₂ of low density", "guest": "Zn", "method": "Plane-wave PAW DFT in our DFT code, at Γ, in fixed periodic cells with one added atom of the guest. Many starts were proposed by a learned potential, and r²SCAN found every structure here, with a cutoff of 330 eV, coarse grids and a held total spin. Energies are single points at those structures, with a free spin and the program's search for lower electronic states, in r²SCAN, r²SCAN+rVV10 and PBEsol at 570 eV, and in HSE06 and DD-PBE0 at 510 eV. (The cutoffs are smooth, and the program's warnings quote their upper ends, 10% higher.) Another method may prefer another site, spin or path than r²SCAN's. DD-PBE0 is PBE0 with 1/ε∞ of exact exchange, here 0.51. A full shell with a wide gap was tested for a magnetic state only in r²SCAN. There is no spin–orbit coupling, and no thermal or zero-point term. A cell's highest filled and lowest empty Kohn–Sham levels are given where they lie at the guest, shifted for its images, which can put them outside the gap.", "cells": "The film is modelled by 5 periodic cells, with no surface, which were chosen from 12 for a low energy and a wide gap. Each was built from chosen groups, with no dangling bond, by Wooten, Winer and Weaire's bond switching on our own rough springs, at a chosen 1.8 g/cm³, so its chemistry is assumed, and a deposited film has more defects. The learned potential PET-MAD-S 1.6 then relaxed each, with or without a brief anneal, and kept whichever of 60 or more local disturbances lowered it, and r²SCAN+rVV10 relaxed it to zero stress. This record uses 2 of them.", "check_against_measurements": "We found no measured energy of solution or charge level to check these against. Ten ions' bonds in silica, two silicate glasses and As₂Se₃ were a mean of 3.7% from those in X-ray absorption, and mostly too long, which missed our mark of 3%. The measured ions have compensating charges nearby, which these lack, and six are in a glass of another composition.", "known_errors": "Cells scatter by a median 0.14 eV, and in 10 trials another seed's first search moved the stablest energy by a mean of 0.15 eV (each about 6% of a typical one), and at worst by 0.65 eV. In cells four times as large, 9 energies at charge +1 moved by a mean of 0.02 eV (about 1%), 16 at +2 by 0.10 eV (2%), and 10 at higher charges by 0.25 eV (5%), and at worst by 0.53 eV. About a tenth of charged sites have a potential that is centred away from the guest, and can be further off. VASP's r²SCAN, at the same structures, differed from 21 energies of solution by a mean of 0.04 eV (1.5%). A search twice as hard found a site over 0.1 eV lower for 16 of 81 charges, and ended that much higher for 3. Real films have rarer and deeper sites, and other defects, than a few small cells do, and their density may differ.", "film_alone": {"atoms_in_a_cell": {"Si": 36, "O": 72}, "density_g_per_cm3": 1.97, "r²SCAN_permittivity_at_Γ_as_a_median_of_three_cells": {"static": 3.31, "optical": 1.98}, "gap_at_Γ_eV": {"r²SCAN": 6.48, "r²SCAN+rVV10": 6.36, "PBEsol": 5.73, "HSE06": 7.53, "DD-PBE0": 10.99}}, "definitions": "An energy of solution is that of moving one atom from its own crystal (hcp Zn, relaxed in each semilocal method on a dense mesh), or from the vacuum, to the lowest site found in a cell. Any electrons go to or from the middle of that method's gap. A real contact sets another Fermi level, and each eV higher adds the charge × 1 eV, so a negative energy needn't mean that the metal dissolves. A charge is the whole cell's, and needn't be the guest's oxidation state. Its images are corrected by Kumagai and Oba's scheme. Charges from 0 to +2 were tried. A learned potential relaxed over 100 starts in a cell, in its voids and its bonds, and at each charge r²SCAN relaxed the lowest few and some others. The guest replaces no atom, so a slow reaction with the film could end lower. A charge has values only if r²SCAN leaves no loose electron, hole or spin in the film in at least half of the cells, though the film's own bonds may take up or give a pair of electrons. A level under 0 or over the gap lies in a band. Two of the film's atoms count as bonded up to 0.33 Å over their covalent radii's sum, unless both are Si, Ge, B or P and they share two or more N, O or C neighbours. A bond is listed as broken or made only if their distance also changes by over 0.5 Å, and a metal's contacts with metals, Si or Ge aren't listed.", "stablest_charge_at_mid-gap": {"r²SCAN": "0", "r²SCAN+rVV10": "0", "PBEsol": "0", "HSE06": "0", "DD-PBE0": "0"}, "its_mean_energy_of_solution_eV": {"from_its_crystal": {"r²SCAN": 1.36, "r²SCAN+rVV10": 1.37, "PBEsol": 1.51}, "from_the_free_atom": {"r²SCAN": -0.12, "r²SCAN+rVV10": -0.31, "PBEsol": -0.07, "HSE06": 0.0, "DD-PBE0": 0.02}}, "mean_charge_levels_over_the_valence_edge_eV": {"r²SCAN": {"+2/0": 2.29}, "r²SCAN+rVV10": {"+2/+1": 2.3, "+1/0": 2.33}, "PBEsol": {"+2/0": 1.98}, "HSE06": {"+2/0": 3.05}, "DD-PBE0": {"+2/0": 5.39}}, "methods_agree_on": {"the_stablest_charge": true, "the_sign_from_its_crystal": true, "the_sign_from_the_free_atom": false}, "by_charge": {"0": {"mean_from_its_crystal_eV": {"r²SCAN": 1.36, "r²SCAN+rVV10": 1.37, "PBEsol": 1.51}, "mean_from_the_free_atom_eV": {"r²SCAN": -0.12, "r²SCAN+rVV10": -0.31, "PBEsol": -0.07, "HSE06": 0.0, "DD-PBE0": 0.02}, "r²SCAN_lowest_sites": {"cell 1": {"from_its_crystal_eV": 1.35, "film's_bonds_changed": "none", "neighbours_Å": "none (the nearest is O at 3.58)", "guest's_Bader_charge_e": 0.07, "cell's_moment_μB": 0, "highest_filled_level": {"over_the_film's_valence_edge_eV": 2.42, "share_on_the_guest": 0.87}, "atoms_within_3.6_Å_of_the_guest_xyz": "O -0.78 -0.27 3.48"}, "cell 2": {"from_its_crystal_eV": 1.37, "film's_bonds_changed": "none", "neighbours_Å": "none (the nearest is O at 3.66)", "guest's_Bader_charge_e": 0.06, "cell's_moment_μB": 0, "highest_filled_level": {"over_the_film's_valence_edge_eV": 2.26, "share_on_the_guest": 0.89}}}}, "+1": {"mean_from_its_crystal_eV": {"r²SCAN": 2.32, "r²SCAN+rVV10": 2.22, "PBEsol": 2.51}, "mean_from_the_free_atom_eV": {"r²SCAN": 0.84, "r²SCAN+rVV10": 0.54, "PBEsol": 0.93, "HSE06": 0.85, "DD-PBE0": 0.19}, "r²SCAN_lowest_sites": {"cell 1": {"from_its_crystal_eV": 2.27, "charge_correction_in_that_eV": 0.44, "film's_bonds_changed": "none", "neighbours_Å": "O 2.19, O 2.23, O 2.45", "guest's_Bader_charge_e": 0.81, "cell's_moment_μB": 1.0, "guest's_Hirshfeld_moment_μB": 0.73, "highest_filled_level": {"over_the_film's_valence_edge_eV": 1.15, "share_on_the_guest": 0.72}, "lowest_empty_level": {"over_the_film's_valence_edge_eV": 2.89, "share_on_the_guest": 0.68}, "atoms_within_3.6_Å_of_the_guest_xyz": "O 1.17 -1.49 -1.10; O 1.48 1.67 -0.10; O 1.16 0.40 2.13; Si 1.92 1.70 1.50; O 0.69 -2.75 1.14; O 0.97 0.27 -3.07; Si 1.05 -1.32 -2.77; Si 1.51 -2.89 -0.25; Si 1.62 2.97 -1.15; O -1.38 2.69 1.94"}, "cell 2": {"from_its_crystal_eV": 2.36, "charge_correction_in_that_eV": 0.45, "film's_bonds_changed": "none", "neighbours_Å": "O 2.22, O 2.26, O 2.29", "guest's_Bader_charge_e": 0.82, "cell's_moment_μB": 1.0, "guest's_Hirshfeld_moment_μB": 0.64, "highest_filled_level": {"over_the_film's_valence_edge_eV": 1.53, "share_on_the_guest": 0.64}, "lowest_empty_level": {"over_the_film's_valence_edge_eV": 3.14, "share_on_the_guest": 0.6}, "atoms_within_3.6_Å_of_the_guest_xyz": "O 0.46 2.16 -0.16; O 1.20 -1.08 -1.57; O 2.22 -0.08 0.56; O -2.03 -0.22 -1.73; O -2.12 1.91 0.51; Si 2.63 -1.01 -0.77; Si -0.88 2.94 0.50; O -3.26 -0.47 0.57; Si -3.04 -1.15 -0.85; Si -3.04 0.87 1.40; O -2.28 -2.55 -0.60; Si 1.86 3.00 -0.57; Si 0.78 -1.74 -3.04; Si 2.93 -0.03 2.09"}}}, "+2": {"mean_from_its_crystal_eV": {"r²SCAN": 3.26, "r²SCAN+rVV10": 3.11, "PBEsol": 3.28}, "mean_from_the_free_atom_eV": {"r²SCAN": 1.79, "r²SCAN+rVV10": 1.42, "PBEsol": 1.7, "HSE06": 1.43, "DD-PBE0": 0.24}, "r²SCAN_lowest_sites": {"cell 1": {"from_its_crystal_eV": 3.18, "charge_correction_in_that_eV": 1.74, "film's_bonds_changed": "none", "neighbours_Å": "O 1.96, O 1.97, O 2.05, O 2.10, O 2.31", "guest's_Bader_charge_e": 1.41, "cell's_moment_μB": 0, "lowest_empty_level": {"over_the_film's_valence_edge_eV": 3.32, "share_on_the_guest": 0.35}, "atoms_within_3.6_Å_of_the_guest_xyz": "O 0.99 1.48 0.83; O -1.49 -1.27 0.11; O 1.17 -1.26 -1.11; O 0.03 1.52 -1.45; O 1.00 -1.51 1.44; Si 0.69 2.61 -0.38; Si 1.34 -2.42 0.12; Si -1.27 -2.69 -0.83; Si -2.27 -1.37 1.63; Si 0.58 -1.59 -2.67; O -2.66 0.12 2.01; O -0.86 -2.27 -2.33; Si 2.08 1.61 2.12; Si 0.53 1.36 -3.05; O 0.05 -3.39 -0.15; O 0.33 -0.19 -3.39; Si 0.32 -1.65 2.99; O -1.21 -2.05 2.64"}, "cell 2": {"from_its_crystal_eV": 3.34, "charge_correction_in_that_eV": 1.7, "film's_bonds_changed": "none", "neighbours_Å": "O 2.00, O 2.05, O 2.14, O 2.17", "guest's_Bader_charge_e": 1.44, "cell's_moment_μB": 0, "lowest_empty_level": {"over_the_film's_valence_edge_eV": 2.53, "share_on_the_guest": 0.45}, "atoms_within_3.6_Å_of_the_guest_xyz": "O 1.17 1.33 -0.92; O -1.86 -0.82 -0.26; O 0.61 -1.95 0.63; O 0.83 0.11 2.00; Si 0.79 -1.55 2.25; O -2.41 1.64 0.16; O -1.59 1.57 -2.27; Si 2.80 0.87 -1.27; Si -3.19 0.24 -0.11; O 2.44 -0.43 -2.10; O -0.69 -2.88 -1.38; Si 0.61 -3.23 -0.50; Si -2.14 -2.36 -0.95; Si 0.78 2.90 -1.48; O 1.52 2.60 1.69; Si 1.77 1.35 2.68; Si -2.04 2.61 -1.10; O -0.64 3.38 -0.83; O 3.52 0.57 0.12"}}}}, "doubts": ["Some of these results are doubtful; see the notes after them."], "notes_on_the_results": {"doubts": ["No lower charge than the stablest was tried."]}, "run_times": ["the guest's starting places, by geometry alone, 2 runs: 17 s each on 4 vCPUs (Intel Xeon).", "relaxations with a learned potential, and not DFT, 12 runs (109 atoms): 5 to 23 s each on one shared H100.", "relaxations at each charge, in r²SCAN at the searches' cutoff, in our DFT code, 2 runs (109 atoms): 1,429 to 1,568 s each on 8 vCPUs (Intel Xeon).", "single points in r²SCAN, then r²SCAN+rVV10, then PBEsol, with the search for lower states, in our DFT code, 8 runs (108 to 109 atoms): 68 to 560 s each on 8 vCPUs (AMD EPYC, Intel Xeon).", "single points in HSE06, then DD-PBE0, with the search for lower states, in our DFT code, 2 runs (108 atoms): 13 to 14 s each on one H200.", "single points in HSE06, then DD-PBE0, with the search for lower states, in our DFT code, 6 runs (109 atoms): 15 to 37 s each on one H100.", "relaxations of the film with the guest taken out, in r²SCAN at the searches' cutoff, in our DFT code, 2 runs (108 atoms): 89 to 224 s each on 4 vCPUs (AMD EPYC, Intel Xeon).", "the free atom in r²SCAN, in our DFT code (1 atoms): 19 s on 8 vCPUs (AMD EPYC).", "the free atom in r²SCAN+rVV10, in our DFT code (1 atoms): 18 s on 8 vCPUs (AMD EPYC).", "the free atom in PBEsol, in our DFT code (1 atoms): 8 s on 8 vCPUs (AMD EPYC).", "the free atom in HSE06, in our DFT code (1 atoms): 29 s on 8 vCPUs (AMD EPYC).", "the free atom in DD-PBE0, in our DFT code (1 atoms): 58 s on 8 vCPUs (Intel Xeon).", "the guest's own crystal, relaxed in r²SCAN, in our DFT code (2 atoms): 11 s on 8 vCPUs (AMD EPYC).", "the guest's own crystal, relaxed in r²SCAN+rVV10, in our DFT code (2 atoms): 12 s on 8 vCPUs (AMD EPYC).", "the guest's own crystal, relaxed in PBEsol, in our DFT code (2 atoms): 8 s on 8 vCPUs (AMD EPYC)."]}